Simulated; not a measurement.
{"material": "amorphous Sn₆₅Ga₂₉In₆ oxide", "nominal_atomic_percent": {"Ga": 10.27, "In": 2.12, "O": 64.6, "Sn": 23.01}, "how_its_cells_were_made": "The learned potential PET-MAD-S 1.6 cooled 6 melts of about 98 atoms (starting temperature 3300 to 3700 K) at 73 to 82 K/ps, with its pressure corrected to DFT's, to 45% of their starting temperature, and then to 300 K in a few ps. VASP, in r²SCAN+rVV10 without spin, then relaxed each glass's atoms and volume at 0 K. Springs kept the hot anions from pairing. So fast a quench leaves more disorder than a real glass has, and the composition may really crystallise or unmix.", "cells": 6, "density": {"method": "The volume that VASP's r²SCAN+rVV10 gave after the learned potential's quench.", "known_error": "It was 4% from the measured density (root mean square) in 45 oxide glasses and dense films.", "g_per_cm3": 6.4}, "thermal_conductivity": {"method": "Calculated by the harmonic theory of Allen and Feldman, in r²SCAN+rVV10 without spin, by our plane-wave PAW DFT code. That relaxed each cell's atoms again at its volume, to 0.003 eV/Å, and found its force constants by perturbation theory, at 500 eV and Γ. They were interpolated to 4×4×4 wavevectors, with the long-ranged forces of the Born charges. A mode's diffusivity sums its couplings to the others by the heat flux, and we gave that sum's delta function a Gaussian's standard deviation of 1.1 meV, which is four spacings of the lower half of the modes. The modes have Bose–Einstein statistics, and the structure is frozen at every temperature. Anharmonicity, the long free paths of sound waves, any electrons' heat and a film's interfaces are left out.", "known_error": "It usually reads low, and it failed its check on films. For about 55 bulk oxide glasses at room temperature, it gave a median 0.8 of the measured value, and 0.65 to 1.1 for eight in ten. About a quarter of those were measured as diffusivities, which we multiplied by our own heat capacities. For 19 oxide and nitride films the median was 0.8 too, but that range was 0.5 to 1.6, and it predicted the changes between one laboratory's films no better than assuming none. In–Zn and In–Ga–Zn oxides read 0.45 to 0.75, and no oxide of Hf or Zr could be checked. Other temperatures are nearly unchecked, and the cold values can be much lower still, as Si₃N₄'s was at 100 K.", "numerical_tests": "In tests on three to fourteen oxide cells each, other k-points, a higher cutoff or HSE06 moved the value at 300 K by under 2%. Twice the atoms moved Al₂O₃'s by 2%, and SiO₂'s by −1 ± 8%. VASP's force constants, with our own sum, agreed within 3% in two cells.", "at_300_k_w_per_m_k": 0.867, "its_standard_error_over_the_cells": 0.02, "by_cell_at_300_k_w_per_m_k": {"1": 0.849, "2": 0.847, "3": 0.841, "4": 0.99, "5": 0.846, "6": 0.827}, "thermal_diffusivity_at_300_k_mm2_per_s": 0.342, "by_temperature_w_per_m_k": {"100 K": 0.459, "150 K": 0.621, "200 K": 0.733, "250 K": 0.811, "300 K": 0.867, "400 K": 0.935, "500 K": 0.973, "600 K": 0.995}}, "minimum_thermal_conductivity": {"method": "Cahill and Pohl's formula, for comparison, with the speeds of sound from Voigt's averages of VASP's r²SCAN+rVV10 elastic constants. For those a learned potential proposed how the ions follow a strain.", "known_error": "For about 75 oxides and nitrides, the value at 300 K was a median 1.0 times the measured one, and 0.7 to 1.6 for eight in ten. Such cells' Young's moduli average about a fifth under the measured ones, so the speeds are probably a tenth low.", "longitudinal_and_transverse_speeds_km_per_s": [5.54, 2.86], "at_300_k_w_per_m_k": 1.0, "at_high_temperature_w_per_m_k": 1.2}, "thermodynamics": {"method": "Our harmonic sums over the same r²SCAN+rVV10 modes of our DFT code, at constant volume.", "known_error": "They weren't checked against measurements. They leave out anharmonicity, expansion, the glass transition and the configurational entropy.", "heat_capacity_j_per_g_k": {"100 K": 0.163, "150 K": 0.246, "200 K": 0.311, "250 K": 0.36, "300 K": 0.396, "400 K": 0.443, "500 K": 0.469, "600 K": 0.486}, "vibrational_entropy_at_300_k_j_per_k_and_mole_of_atoms": 19.4, "zero_point_energy_mev_per_atom": 69.2}, "vibrations": {"method": "Our sums over the same harmonic r²SCAN+rVV10 modes and Allen–Feldman diffusivities of our DFT code, with the cells pooled. A participation ratio is 1 where all atoms share a mode's energy equally.", "known_error": "They weren't checked against measurements. In four cells of various glasses, VASP's wavenumbers agreed within about 5 cm⁻¹ (root mean square). So small a cell describes the lowest band poorly, and overstates a localised mode's participation ratio.", "columns": ["per cent of the modes", "their mean diffusivity in mm²/s", "per cent of the conductivity at 300 K", "their mean participation ratio at Γ", "per cent of the infrared intensity at Γ, by the Born charges of every cell"], "by_wavenumber_per_cm": {"0 to 50": [1.2, 1.109, 5.1, 0.18, 0.1], "50 to 100": [6.8, 0.547, 14.3, 0.26, 1.1], "100 to 150": [9.8, 0.453, 16.8, 0.32, 2.1], "150 to 200": [9.7, 0.418, 14.9, 0.38, 4.0], "200 to 250": [9.5, 0.361, 12.2, 0.41, 6.4], "250 to 300": [8.4, 0.29, 8.2, 0.4, 8.5], "300 to 350": [7.0, 0.247, 5.6, 0.37, 9.0], "350 to 400": [5.6, 0.206, 3.4, 0.3, 7.8], "400 to 450": [5.3, 0.216, 3.2, 0.25, 9.5], "450 to 500": [5.9, 0.257, 3.9, 0.26, 12.1], "500 to 550": [6.1, 0.267, 3.8, 0.26, 11.7], "550 to 600": [5.6, 0.254, 3.1, 0.26, 10.0], "600 to 650": [5.4, 0.24, 2.5, 0.23, 6.3], "650 to 700": [5.0, 0.203, 1.8, 0.2, 5.0], "700 to 750": [4.2, 0.152, 1.0, 0.14, 3.1], "750 to 800": [3.0, 0.071, 0.3, 0.07, 2.0], "800 to 850": [1.3, 0.034, 0.1, 0.04, 0.9], "850 to 900": [0.3, 0.009, 0.0, 0.02, 0.3], "950 to 1000": [0.1, 0.01, 0.0, 0.01, 0.1]}}, "dielectric_response": {"method": "Perturbation theory in r²SCAN+rVV10 by our DFT code, on a shifted 2×2×2 mesh, with the ions' part from the harmonic modes at Γ. One soft mode can dominate that part in a cell, so these are medians over every cell.", "known_error": "These weren't themselves checked against measurements. In 356 oxide cells both constants were a median 2% above those of a method in VASP, whose static constant erred by about 25% against measured oxides. That one was 1.6 to 1.8 times too high for five of nine films with much La or Zr, and only 0.4 to 0.6 of the four highest measured constants, those of Nb₂O₅, SrTa₂O₆, LaLuO₃ and a bismuth borate.", "electronic_dielectric_constant": 4.21, "static_dielectric_constant": 14.8, "mean_born_charges_e": {"Ga": 3.11, "In": 3.43, "O": -2.07, "Sn": 4.12}}, "run_times": ["r²SCAN+rVV10 relaxation, perturbation theory with a field and Allen–Feldman sums in our DFT code, 6 runs (96 to 99 atoms): 543 to 684 s each on 16 vCPUs (AMD EPYC)."]}